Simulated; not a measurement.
{"formula": "NbV2Pd8", "space_group": "C2/m", "property": "orbital make-up of the electronic states", "method": {"name": "r²SCAN, with Löwdin's projections of the states", "program": "our DFT code", "known_error": "In our tests on 61 crystals, our DFT code and VASP agreed within 0.05 eV on a centre and 1 point on a share nine times in ten, but another choice of orbitals often changes a share by 10 to 60% of itself, and typically moves a centre by 0.1 eV, or by 0.3 for an early metal's d and 0.7 for a metal's p."}, "notes": ["Our DFT code projects the states on free atoms' orbitals, made orthogonal by Löwdin's method, and our own script averages over energy, so counts and shares are approximate.", "A shell's centre is the mean energy of the middle 80% of its filled states, over all its element's atoms, and its marks are the means around their 10% and 90% points. Its count includes its share of the bonds, so a formally empty shell has one too.", "Energies are from the Fermi level, and states are counted down to −12 eV, or −17 for Nb 4d and V 3d. A shell may have gaps between its marks, so its centre is a mean and needn't be a level. Weight in a distant band can pull a mark far out, and the centre too.", "Densities of states are of both spins, and are converged to about 5%, except beside narrow peaks and in dips. Those at the Fermi level are averaged over about 0.1 eV, so beside a steep edge they take in its tail.", "The rest of the states lies in shells that aren't named, such as most elements' outer s, or in no orbital, as between the atoms. Most metals' empty p shells aren't projected on, so their neighbours' counts and shares take in part of that weight.", "The remaining notes are on the crystal's structure and ground state.", "r²SCAN can give a metal moments that are too large, or that the real one lacks, and can choose the wrong order."], "caution": "The crystal's structure or ground state is in some doubt; see the notes after the results.", "values": {"filled_shells": {"Nb 4d": {"electrons_per_atom": 4.0, "centre_eV": -3.05, "lower_mark_eV": -5.4, "upper_mark_eV": -0.4}, "V 3d": {"electrons_per_atom": 3.7, "centre_eV": -1.78, "lower_mark_eV": -4.6, "upper_mark_eV": -0.2}, "Pd 4d": {"electrons_per_atom": 9.2, "centre_eV": -3.3, "lower_mark_eV": -5.1, "upper_mark_eV": -1.3}}, "states_at_the_fermi_level_per_eV_per_atom": 0.75, "mean_states_per_eV_per_atom_in_ranges_from_the_fermi_level": {"−1.5 to 0 eV": 0.93, "−0.3 to 0 eV": 0.82, "0 to 0.3 eV": 0.74, "0 to 1.5 eV": 0.75}, "shares_at_the_fermi_level_percent": {"V 3d": 41, "Pd 4d": 33, "Nb 4d": 11, "the rest": 15}, "states_at_the_fermi_level_per_eV_per_atom_of_its_element": {"Nb 4d": 0.89, "V 3d": 1.68, "Pd 4d": 0.34}}, "structure": {"cell": {"a": 14.042, "b": 3.912, "c": 6.23, "beta": 106.85}, "sites": [["Nb", "2a", 0, 0, 0], ["V", "4i", 0.2782, 0, 0.3571], ["Pd", "4i", 0.0991, 0, 0.4539], ["Pd", "4i", 0.1815, 0, 0.9167], ["Pd", "4i", 0.3598, 0, 0.809], ["Pd", "4i", 0.4555, 0, 0.2694]], "relaxed_in": "r²SCAN", "starting_structure": "a calculated one from the Alexandria database"}, "ground_state": {"method": "r²SCAN", "program": "our DFT code", "energy_above_hull_meV_per_atom": 34, "magnetic_order": "antiferromagnetic"}, "notes_on_the_results": {"notes": ["Within 1.5 eV of the Fermi level the density of states, per eV and atom and averaged over about 0.1 eV, is highest (1.33) at the lower end of that range. Within 1.5 eV of the Fermi level it is lowest (0.67) at +0.50 eV.", "The remaining notes are on the crystal's structure and ground state.", "A non-collinear magnetic order, of which none was calculated, is likely to be lower.", "In its magnetic order, a distortion shifts atoms by up to 0.02 Å, which is averaged out in the structure that is given."]}, "run_times": {"this_property": ["Our DFT code, r²SCAN single point with density of states (22 atoms, 6×6×6 k-mesh, 1,100-point k-mesh for the density of states, spin-polarised): 6.6 min on 16 vCPUs (AMD EPYC)."]}}